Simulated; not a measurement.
{"formula": "MnZn13", "space_group": "C2/m", "property": "altermagnetism and spin splitting", "method": {"name": "r²SCAN", "program": "dft", "known_error": "Its classing of a given order agreed with a second analysis for all 137 antiferromagnets in our tests, so it is as sure as the calculated order and structure."}, "notes": ["These values belong to the calculated collinear order, which may well not be the real one, and another order would have others.", "The remaining notes are on the crystal's structure and ground state.", "r²SCAN can give a metal moments that are too large, or that the real one lacks, and can choose the wrong order."], "caution": "The crystal's structure or ground state is in some doubt; see the notes after the results.", "values": {"is_altermagnet": false, "largest_spin_moment_within_a_sphere_μB": 4.06}, "structure": {"cell": {"a": 10.474, "b": 6.969, "c": 5.891, "beta": 106.5}, "sites": [["Mn", "2a", 0, 0, 0], ["Zn", "2c", 0, 0, 0.5], ["Zn", "4i", 0.2309, 0, 0.3691], ["Zn", "4i", 0.3859, 0, 0.0438], ["Zn", "8j", 0.0798, 0.3086, 0.3275], ["Zn", "8j", 0.1829, 0.1903, 0.7907]], "relaxed_in": "r²SCAN", "starting_structure": "a calculated one from the Alexandria database"}, "ground_state": {"method": "r²SCAN", "program": "dft", "energy_above_hull_meV_per_atom": 64, "magnetic_order": "antiferromagnetic"}, "notes_on_the_results": {"notes": ["In the calculated order, spins are parallel out to 5.89 Å, and opposed in half of the Mn–Mn pairs at 6.29 Å and in all at 6.97 Å. The real crystal's pattern can be another.", "It isn't an altermagnet, since a translation takes one spin's atoms to the other's, which makes the two spins' bands the same at every k-point. None of the orders that were searched is one.", "The remaining notes are on the crystal's structure and ground state.", "Another structure of this formula, one from the Materials Project in space group C2/m too but with its atoms arranged differently, lies 51 meV per atom below the crystal."]}}